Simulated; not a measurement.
{"step": "CH3CH2OH* → CH3CH2O* + H*", "covered_by": "(EtCp)*, 3 in the cell, or 1.9 a nm²", "abbreviations": {"EtCp": "ethylcyclopentadienyl, C7H9"}, "face": "Ir(111)", "about": "Part of a network of reactions for the thermal atomic layer deposition of Ir on itself. The slab was cut from the crystal at rev-vdW-DF2's lattice (a = 3.859 Å), and is 11.1 Å thick, with its lowest 67% of atoms held. In rev-vdW-DF2's tests of this slab with Cl, CO and an adatom, a finer k-mesh than the energies' moved an energy of adsorption by up to 0.02 eV (1.0%), a wider cell (where the site was the same) by 0.05 eV (2.3%), and more held layers by 0.06 eV (2.9%), where the percentages are of those energies' mean size.", "method": "Plane-wave PAW DFT in our DFT code. rev-vdW-DF2 made the structures and vibrations, from starts that learned potentials proposed, and r²SCAN+rVV10, optB88-vdW and RPBE are single points on those structures. optB88-vdW is close kin to rev-vdW-DF2, so their agreement shows little. RPBE has no dispersion, so it binds large fragments too weakly, to the slab and to each other. A star marks what is adsorbed. Energies are electronic, with no zero-point energy unless they say so. PET-MAD ran with D3 dispersion. The slab is Ir150, with its lowest 100 atoms held, in a cell of 1.61 nm² by 30 Å, with a dipole correction. Its k-mesh is 2×2 shifted for structures and 3×3 shifted for energies, which are extrapolated from a Gaussian smearing of 0.2 eV. Each energy had a search for lower electronic states. rev-vdW-DF2's also tested for a magnet, and the other methods have spin only where it found one. In a bond or a structure the slab's atoms are marked (s) and the layer's (l), and z is from the slab's highest atom under the layer alone. Atoms count as bonded within 1.22 times the sum of their covalent radii plus 0.1 Å, and hollows of different stacking aren't told apart. Wavenumbers are with the slab held still, so by the reduced mass the stretch of a bond to one of its atoms is too low, by up to about half where that atom is much the lighter. The layer is held still too, so the stretch of a heavy atom's bond to one of its light atoms can be several times too low. The layer's copies are spectators, and whatever the equation names is added to them. Every structure has that same count, which stay whole on the slab but are arranged anew, and its energy is taken against the layer alone, as its own search arranged it, which needn't be the lowest way. What is added can squeeze the spectators into the rest of a small cell, which can cost more than on a wide face at this coverage. Only a metal atom that is added, bare or in a complex, may bond to spectators, and not if one of its ligands is their like. Any other bond to one counts as another species, and so as another step. Whether such a layer would form, or last at a process's temperature, isn't tested here. Each reactant and product is at its lowest found, in a cell of its own with the whole layer.", "the_layer_alone_in_rev-vdW-DF2": {"copies_by_their_bonds": {"C to 1 Ir (×5)": 3}}, "search": "The learned potential PET-MAD began 18 scans and 40 guesses with the bonds half made, tried tops in 64 further arrangements of the spectators, and refined the lowest. DFT tried 3 of its lowest paths, and a lower one may exist. Moves between sites, of the spectators too, are taken to be faster than the step.", "known_errors": ["Against 15 barriers of small molecules on Ru, Rh, Ir and NiAl, derived from measurements (three are those of functionals that match molecular beams, one of them RPBE), the mean absolute error was 0.41 eV (46% of the mean size) in rev-vdW-DF2, 0.50 (55%) in r²SCAN+rVV10, 0.35 (39%) in optB88-vdW and 0.16 (18%) in RPBE. On average rev-vdW-DF2 put the 7 from the gas 0.56 eV (77%) too low, the 5 splittings on the surface 0.29 eV (31%) too low and the 3 recombinations 0.28 eV (22%) too high. In rev-vdW-DF2, 29 differences between them of over 0.2 eV (0.87 on average) were 58% off, and 86% had the right sign. So rev-vdW-DF2 missed our pass mark (0.2 eV and 25%, with differences under 50% off and 85% right in sign). RPBE met it. Trends between faces are barely tested. No measured case had a halogen, a precursor or a large ligand, or was on Mo or a silicide.", "That check is of clean faces. Among spectators only two values were checked, water's binding among O on Ru and CO's barrier to burning among O on Rh (with 0.44 of a layer, against the measured 0.5), and the mean absolute error was 0.18 eV (20% of the mean size) in rev-vdW-DF2, 0.33 (37%) in r²SCAN+rVV10, 0.18 (21%) in optB88-vdW and 0.27 (30%) in RPBE. These are too few for a pass.", "A lower arrangement may exist. A fragment that is no step's reactant has seldom had such a start.", "Of 161 random states and tops on covered faces, a search twice as long from another seed found one lower by over 0.1 eV for 29 (18%), by 1.12 eV at most, and only a higher one for 25. It found one for 1 of the 2 that had none.", "In 14 random cases with no spin in the narrower cells, VASP's r²SCAN+rVV10 gave the saddles' heights over their two ends within 0.008 eV of this program's on average (1.0% of their mean size), and 0.04 eV at worst."], "outcome": "The top is a saddle that was converged on DFT's forces, with a negative curvature along its mode. DFT relaxations from its two sides gave the structures before and after it. Those could stop at 0.05 eV/Å, so either may be a shelf and no true minimum.", "top_above_the_reactants_eV": {"covered": {"rev-vdW-DF2": 0.7, "r²SCAN+rVV10": 0.66, "optB88-vdW": 0.77, "RPBE": 1.14, "range": "0.48 eV, 59% of their mean size (0.11 eV without RPBE)"}, "clean": {"rev-vdW-DF2": 0.71, "r²SCAN+rVV10": 0.77, "optB88-vdW": 0.75, "RPBE": 0.74}}, "top_above_the_free_molecule_eV": {"covered": {"rev-vdW-DF2": 0.02, "r²SCAN+rVV10": -0.08, "optB88-vdW": -0.05, "RPBE": 1.02, "range": "1.10 eV, 376% of their mean size (0.10 eV without RPBE)", "signs": "differ, but only by RPBE's"}, "clean": {"rev-vdW-DF2": -0.08, "r²SCAN+rVV10": -0.23, "optB88-vdW": -0.08, "RPBE": 0.78}}, "top_above_the_products_eV": {"covered": {"rev-vdW-DF2": 0.52, "r²SCAN+rVV10": 0.62, "optB88-vdW": 0.55, "RPBE": 0.76, "range": "0.24 eV, 39% of their mean size (0.10 eV without RPBE)"}, "clean": {"rev-vdW-DF2": 0.61, "r²SCAN+rVV10": 0.75, "optB88-vdW": 0.64, "RPBE": 0.44}}, "reaction_energy_eV": {"covered": {"rev-vdW-DF2": 0.17, "r²SCAN+rVV10": 0.05, "optB88-vdW": 0.22, "RPBE": 0.38, "range": "0.33 eV, 161% of their mean size (0.17 eV without RPBE)", "signs": "agree"}, "clean": {"rev-vdW-DF2": 0.1, "r²SCAN+rVV10": 0.02, "optB88-vdW": 0.11, "RPBE": 0.3}}, "rise_of_the_top_from_the_clean_face_eV": {"rev-vdW-DF2": 0.1, "r²SCAN+rVV10": 0.14, "optB88-vdW": 0.03, "RPBE": 0.25, "range": "0.22 eV, 169% of their mean size (0.11 eV without RPBE)", "signs": "too near zero to tell"}, "rates": {"about": "By transition-state theory, at kT/h over the highest in free energy of the top and the two sides, with no tunnelling, diffusion or count of equivalent paths. Where two fragments meet, a constant is per site, and is to be multiplied by both coverages. The adsorbate's atoms vibrate harmonically on a rigid slab, with imaginary modes and those under 50 cm⁻¹ raised to that, which understates the entropy of what is loosely bound. They leave out the layer's own vibrations and the entropy of its arrangements.", "°C": [200, 300, 400], "forward": {"rev-vdW-DF2_zero_point_change_to_the_top_eV": -0.17, "rev-vdW-DF2_prefactor_over_the_top_at_300_°C_per_s": "2.4e+11", "log10_rate_constant_per_s": {"rev-vdW-DF2": [5.7, 6.7, 7.4], "r²SCAN+rVV10": [6.1, 7.0, 7.7], "optB88-vdW": [5.0, 6.1, 6.9], "RPBE": [1.1, 2.9, 4.1], "range": [5.0, 4.1, 3.6], "range_without_RPBE": [1.1, 0.9, 0.8]}}, "backward": {"rev-vdW-DF2_zero_point_change_to_the_top_eV": -0.07, "rev-vdW-DF2_prefactor_over_the_top_at_300_°C_per_s": "6.5e+12", "log10_rate_constant_per_s": {"rev-vdW-DF2": [7.9, 8.8, 9.4], "r²SCAN+rVV10": [6.9, 8.0, 8.7], "optB88-vdW": [7.6, 8.6, 9.2], "RPBE": [5.4, 6.7, 7.7], "range": [2.5, 2.1, 1.7], "range_without_RPBE": [1.0, 0.8, 0.7]}}, "from_the_gas": {"about": "Of an ideal gas that is trapped at every collision, and then either leaves or takes this step, on 15 sites a nm². It assumes a free way to where the path begins, which may be a ready hole in the layer, so the real chance may be orders of magnitude lower.", "collisions_per_site_and_s_at_10_Pa": [12000.0, 11000.0, 10000.0], "log10_chance_per_collision_if_the_way_in_is_free": {"rev-vdW-DF2": [-3.2, -3.3, -3.4], "r²SCAN+rVV10": [-2.1, -2.4, -2.6], "optB88-vdW": [-2.5, -2.7, -2.9], "RPBE": [-13.9, -12.1, -10.9], "range": [11.8, 9.7, 8.3], "range_without_RPBE": [1.1, 0.9, 0.8]}}}, "in_rev-vdW-DF2": {"apart": {"CH3CH2OH*": "no bond to the slab", "CH3CH2O*": "O to 1 Ir", "H*": "H to 1 Ir"}, "along_the_path": {"before": {"eV_against_the_top_on_the_structures_mesh": -0.57, "parting_O8–H9_Å": 0.99, "bonded": "no bond to the slab"}, "top": {"eV_against_the_top_on_the_structures_mesh": 0.0, "parting_O8–H9_Å": 1.43, "bonded": "O to 1 Ir; H to 1 Ir"}, "after": {"eV_against_the_top_on_the_structures_mesh": -0.39, "parting_O8–H9_Å": 2.59, "bonded": "O to 1 Ir; H to 1 Ir"}}, "at_the_top": {"bonds_to_the_slab_Å": {"O8–Ir(s)": [2.16], "H9–Ir(s)": [1.76]}, "own_bonds_Å": {"C1–H2": 1.1, "C1–H3": 1.1, "C1–H4": 1.1, "C1–C5": 1.52, "C5–H6": 1.11, "C5–H7": 1.12, "C5–O8": 1.42}, "bader_charge_e": -0.26, "bader_charges_e": {"C1": 0.01, "H2": -0.01, "H3": 0.02, "H4": -0.01, "C5": 0.49, "H6": -0.01, "H7": -0.0, "O8": -0.95, "H9": 0.2}, "work_function_eV": {"the_layer_alone": 3.85, "with_it": 3.85}, "wavenumbers_cm-1": "930i 65 102 131 189 218 266 362 441 713 788 863 1006 1074 1098 1120 1252 1324 1341 1413 1416 1436 2763 2877 2901 2972 2993", "to_the_nearest_spectators_Å": ["H7–H(l) 2.31", "O8–H(l) 2.54", "H9–H(l) 2.66"], "structure_Å": "C1 0.00 0.00 3.24; H2 -0.70 0.47 3.95; H3 0.12 0.67 2.38; H4 0.98 -0.11 3.74; C5 -0.53 -1.35 2.79; H6 -0.68 -2.01 3.67; H7 -1.52 -1.22 2.29; O8 0.37 -2.02 1.92; H9 -0.26 -3.11 1.25; Ir(s) 0.45 -1.49 -0.17; Ir(s) -0.87 -3.85 -0.23; H(l) -2.53 -3.28 2.45; H(l) 2.83 -1.67 2.45; H(l) 0.93 -5.13 2.50"}}, "notes": ["CH3CH2OH* is bound differently on the clean face (O to 1 Ir), so the two faces' values are of unlike states.", "Some of the clean face's values are from a cell of another width."], "doubts": ["The barrier to getting through the layer from the gas has no estimate here, and may be what limits this step."], "run_times": ["a search for a fragment's layers with the learned potential PET-MAD (262 atoms): 4,219 s on 16 vCPUs (AMD EPYC).", "anneals by molecular dynamics, and relaxations with a learned potential, and not DFT (198 atoms): 129 s on one shared H100.", "relaxations with a learned potential, and not DFT (198 atoms): 2 s on one shared H100.", "rev-vdW-DF2 relaxation of a slab in our DFT code, 4 runs (198 atoms): 288 to 540 s each on 16 vCPUs (AMD EPYC).", "a run of our DFT code that needed more memory, 2 runs (198 atoms): 354 to 375 s each on 16 vCPUs (AMD EPYC).", "rev-vdW-DF2 single point on a slab in our DFT code, with a search for lower electronic states, 3 runs (198 to 207 atoms): 754 to 1,034 s each on 32 vCPUs (AMD EPYC).", "a search for a fragment's poses with the learned potential PET-MAD (159 atoms): 1,469 s on 16 vCPUs (Intel Xeon).", "a search for a step's saddles with the learned potential PET-MAD, 2 runs (159 to 207 atoms): 1,182 to 1,631 s each on 16 vCPUs (AMD EPYC, Intel Xeon).", "a search for a fragment's poses among spectators with the learned potential PET-MAD (207 atoms): 1,187 s on 16 vCPUs (Intel Xeon).", "rev-vdW-DF2 search for a saddle and its ends in our DFT code, with the learned potential PET-MAD choosing the steps (207 atoms): 6,663 s on 16 vCPUs (Intel Xeon).", "r²SCAN+rVV10 single point on a slab in our DFT code, with a search for lower electronic states (198 atoms): 1,107 s on 16 vCPUs (AMD EPYC).", "optB88-vdW single point on a slab in our DFT code, with a search for lower electronic states (198 atoms): 340 s on 16 vCPUs (AMD EPYC).", "RPBE single point on a slab in our DFT code, with a search for lower electronic states (198 atoms): 311 s on 16 vCPUs (AMD EPYC).", "rev-vdW-DF2 single point on a slab in our DFT code, with a search for lower electronic states (198 atoms): 130 s on 16 vCPUs (AMD EPYC).", "r²SCAN+rVV10 single point on a slab in our DFT code, with a search for lower electronic states (207 atoms): 372 s on 32 vCPUs (AMD EPYC).", "optB88-vdW single point on a slab in our DFT code, with a search for lower electronic states (207 atoms): 139 s on 32 vCPUs (AMD EPYC).", "RPBE single point on a slab in our DFT code, with a search for lower electronic states (207 atoms): 99 s on 32 vCPUs (AMD EPYC).", "rev-vdW-DF2 force constants of an adsorbate by finite differences in our DFT code, 2 runs (207 atoms): 1,230 to 4,772 s each on 16 vCPUs (AMD EPYC, Intel Xeon)."]}